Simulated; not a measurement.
{"material": "Mo₀.₅W₀.₅S₂ on HfSSe", "family": "stacked monolayers of transition-metal dichalcogenides", "design": {"first": "HfSSe", "second": "Mo0.5W0.5S2"}, "what": "The band offsets of one monolayer on another. The barrier for an electron is the second sheet's conduction edge less the first's, and for a hole the first's valence edge less the second's. Where a sheet's two faces are of different elements, the one named last faces the other sheet. A polar sheet's free structure may be given either way up. No sheet's stability was tested. Structures are Cartesian, in Å.", "method": "Each free sheet is relaxed in r²SCAN+rVV10 within its structure type, after a rough relaxation in PBEsol. Its band edges against the vacuum are HSE06's, with r²SCAN's shift by spin–orbit coupling. A slightly strained common cell, relaxed in r²SCAN+rVV10, adds the dipole that joining makes. It stands for a twisted or incommensurate stack, on which the spacing and binding depend. The sheets' mixing of states and screening of each other are left out, as are excitons, and an alloy is one ordered cell. All is in VASP, without spin polarisation.", "check_against_measurements": {"summary": "Five measured barriers for electrons, all between dichalcogenides of Mo, W or Pt, were missed by 0.07 eV on average, and the difference between two that share a sheet by 0.13 eV, against 0.29 for predicting no change. Three are differences of excitons' energies that neglect their binding, so are probably too small (Baranowski 2017, Catanzaro 2023, Zhao 2024), one is converted from a valence offset (Li 2021, with Goryca 2019's gaps), and the only one from tunnelling spectra was missed by 0.26 eV (Zhang 2025). No polar sheet, no sheet of Zr, Hf or Pd, and no gap or binding energy was checked.", "properties": {"barrier for electrons": {"bar": "missed, with only five measured junctions and four independent changes, where it asks for six of each (their error in a change was 0.13 eV, against 0.29 for predicting none)", "least_change_taken_as_resolved": "0.3 eV"}}, "failed": {"barrier for holes": "an error in a change of 1.12 eV, against a bar of 0.35 and 1.07 for predicting no change, mostly through three doubtful measurements among nine"}}, "caution": "Some of these results are doubtful; see the notes after them.", "first": {"name": "HfSSe", "formula": "HfSeS", "structure_type": "octahedra, like CdI₂", "edges_against_the_facing_vacuum_eV": {"r2SCAN": {"valence": -6.143, "conduction": -4.984}, "HSE06": {"valence": -6.394, "conduction": -4.838}, "HSE06_with_spin_orbit_shift": {"valence": -6.246, "conduction": -4.835}}, "edges_in_this_cell's_zone": ["Γ", "M"], "gap_eV": 1.411, "least_direct_gap_eV": 2.289, "vacuum_rise_from_far_to_facing_side_eV": 0.069, "before_relaxing": {"symbols": ["S", "Hf", "Se"], "cell": [[3.6465, 0.0, 0.0], [-1.82325, 3.157962, 0.0], [0.0, 0.0, 17.129279]], "positions": [[-0.0, 2.105308, 7.0], [0.0, 0.0, 8.438812], [1.82325, 1.052654, 10.129279]]}, "relaxed": {"symbols": ["S", "Hf", "Se"], "cell": [[3.689182, 0.0, 0.0], [-1.844591, 3.194925, 0.0], [0.0, 0.0, 16.992775]], "positions": [[-0.0, 2.12995, 7.0], [-0.0, 0.0, 8.385896], [1.844591, 1.064975, 9.992775]]}}, "second": {"name": "Mo0.5W0.5S2", "formula": "MoWS4", "structure_type": "trigonal prisms, with the metals ordered in a 2×2 cell", "edges_against_the_facing_vacuum_eV": {"r2SCAN": {"valence": -6.015, "conduction": -4.175}, "HSE06": {"valence": -6.237, "conduction": -4.026}, "HSE06_with_spin_orbit_shift": {"valence": -6.098, "conduction": -4.047}}, "edges_in_this_cell's_zone": ["K", "K"], "gap_eV": 2.051, "least_direct_gap_eV": 2.051, "vacuum_rise_from_far_to_facing_side_eV": 0.0, "before_relaxing": {"symbols": ["S", "Mo", "S", "S", "Mo", "S", "S", "W", "S", "S", "W", "S"], "cell": [[6.3142, 0.0, 0.0], [-3.1571, 5.468258, 0.0], [0.0, 0.0, 17.153204]], "positions": [[-0.0, 1.822753, 7.0], [0.0, 0.0, 8.576602], [-0.0, 1.822753, 10.153204], [-1.57855, 4.556881, 7.0], [-1.57855, 2.734129, 8.576602], [-1.57855, 4.556881, 10.153204], [3.1571, 1.822753, 7.0], [3.1571, 0.0, 8.576602], [3.1571, 1.822753, 10.153204], [1.57855, 4.556881, 7.0], [1.57855, 2.734129, 8.576602], [1.57855, 4.556881, 10.153204]]}, "relaxed": {"symbols": ["S", "Mo", "S", "S", "Mo", "S", "S", "W", "S", "S", "W", "S"], "cell": [[6.349885, 0.000298, 0.0], [-3.174685, 5.498715, 0.0], [0.0, 0.0, 17.119215]], "positions": [[0.002468, 1.83433, 7.0], [0.004849, 0.0028, 8.559608], [0.002468, 1.83433, 10.119215], [-1.584874, 4.583688, 7.0], [-1.582493, 2.752157, 8.559608], [-1.584874, 4.583688, 10.119215], [3.172849, 1.831845, 7.001734], [-0.004997, 5.49583, 8.559608], [3.172849, 1.831845, 10.117481], [1.585507, 4.581203, 7.001734], [1.582345, 2.746472, 8.559608], [1.585507, 4.581203, 10.117481]]}}, "alignment": "type II, with electrons in HfSSe and holes in Mo₀.₅W₀.₅S₂, 1.28 eV apart", "barriers_from_first_into_second_eV": {"electron": 0.767, "hole": -0.127}, "stack": {"principal_strains": [[-0.0223, -0.0224], [0.024, 0.024]], "spacing_A": 3.398, "rigid_binding_meV_per_A2": 15.92, "rise_of_second_sheet_by_the_dipole_eV": -0.022, "before_relaxing": {"symbols": ["S", "Hf", "Se", "S", "Hf", "Se", "S", "Hf", "Se", "S", "Hf", "Se", "S", "Hf", "Se", "S", "Hf", "Se", "S", "Hf", "Se", "S", "Hf", "Se", "S", "Hf", "Se", "S", "Hf", "Se", "S", "Hf", "Se", "S", "Hf", "Se", "S", "Hf", "Se", "S", "Mo", "S", "S", "Mo", "S", "S", "W", "S", "S", "W", "S", "S", "Mo", "S", "S", "Mo", "S", "S", "W", "S", "S", "W", "S", "S", "Mo", "S", "S", "Mo", "S", "S", "W", "S", "S", "W", "S", "S", "Mo", "S", "S", "Mo", "S", "S", "W", "S", "S", "W", "S"], "cell": [[13.004133, 0.0, 0.0], [6.502571, 11.261619, 0.0], [0.0, 0.0, 23.45099]], "positions": [[11.504057, 8.951543, 7.0], [10.003645, 10.395341, 8.385896], [9.503395, 8.374024, 9.992775], [15.005131, 8.085265, 7.0], [13.504719, 9.529062, 8.385896], [13.004469, 7.507746, 9.992775], [5.502072, 7.218987, 7.0], [17.005793, 8.662784, 8.385896], [16.505543, 6.641468, 9.992775], [9.003146, 6.352708, 7.0], [7.502734, 7.796506, 8.385896], [7.002484, 5.775189, 9.992775], [12.50422, 5.48643, 7.0], [11.003808, 6.930227, 8.385896], [10.503558, 4.908911, 9.992775], [3.001161, 4.620151, 7.0], [14.504882, 6.063949, 8.385896], [14.004632, 4.042633, 9.992775], [6.502235, 3.753873, 7.0], [5.001822, 5.19767, 8.385896], [4.501573, 3.176354, 9.992775], [10.003309, 2.887595, 7.0], [8.502896, 4.331392, 8.385896], [8.002647, 2.310076, 9.992775], [13.504383, 2.021316, 7.0], [12.003971, 3.465114, 8.385896], [11.503721, 1.443797, 9.992775], [4.001324, 1.155038, 7.0], [2.500911, 2.598835, 8.385896], [2.000662, 0.577519, 9.992775], [7.502398, 0.288759, 7.0], [6.001985, 1.732557, 8.385896], [12.004307, 10.97286, 9.992775], [17.506042, 10.6841, 7.0], [9.503059, 0.866278, 8.385896], [15.505381, 10.106581, 9.992775], [8.002983, 9.817822, 7.0], [0.0, 0.0, 8.385896], [6.002321, 9.240303, 9.992775], [10.060829, 3.922465, 16.45099], [10.058387, 5.797943, 14.891382], [10.060829, 3.922465, 13.331775], [11.686219, 1.10706, 16.45099], [11.683777, 2.982538, 14.891382], [11.686219, 1.10706, 13.331775], [6.814466, 3.925162, 16.449256], [10.06848, 0.173107, 14.891382], [6.814466, 3.925162, 13.333509], [8.439856, 1.109757, 16.449256], [8.44309, 2.988512, 14.891382], [8.439856, 1.109757, 13.333509], [3.558762, 3.922465, 16.45099], [16.560454, 5.797943, 14.891382], [3.558762, 3.922465, 13.331775], [5.184152, 1.10706, 16.45099], [5.18171, 2.982538, 14.891382], [5.184152, 1.10706, 13.331775], [13.316533, 3.925162, 16.449256], [3.566414, 0.173107, 14.891382], [13.316533, 3.925162, 13.333509], [1.93779, 1.109757, 16.449256], [1.941024, 2.988512, 14.891382], [1.93779, 1.109757, 13.333509], [13.312114, 9.553274, 16.45099], [13.309672, 11.428752, 14.891382], [13.312114, 9.553274, 13.331775], [14.937504, 6.737869, 16.45099], [14.935062, 8.613348, 14.891382], [14.937504, 6.737869, 13.331775], [10.065752, 9.555971, 16.449256], [13.319766, 5.803916, 14.891382], [10.065752, 9.555971, 13.333509], [11.691142, 6.740566, 16.449256], [11.694376, 8.619321, 14.891382], [11.691142, 6.740566, 13.333509], [6.810048, 9.553274, 16.45099], [19.811739, 11.428752, 14.891382], [6.810048, 9.553274, 13.331775], [8.435438, 6.737869, 16.45099], [8.432996, 8.613348, 14.891382], [8.435438, 6.737869, 13.331775], [16.567818, 9.555971, 16.449256], [6.817699, 5.803916, 14.891382], [16.567818, 9.555971, 13.333509], [5.189075, 6.740566, 16.449256], [5.192309, 8.619321, 14.891382], [5.189075, 6.740566, 13.333509]]}, "relaxed": {"symbols": ["S", "Hf", "Se", "S", "Hf", "Se", "S", "Hf", "Se", "S", "Hf", "Se", "S", "Hf", "Se", "S", "Hf", "Se", "S", "Hf", "Se", "S", "Hf", "Se", "S", "Hf", "Se", "S", "Hf", "Se", "S", "Hf", "Se", "S", "Hf", "Se", "S", "Hf", "Se", "S", "Mo", "S", "S", "Mo", "S", "S", "W", "S", "S", "W", "S", "S", "Mo", "S", "S", "Mo", "S", "S", "W", "S", "S", "W", "S", "S", "Mo", "S", "S", "Mo", "S", "S", "W", "S", "S", "W", "S", "S", "Mo", "S", "S", "Mo", "S", "S", "W", "S", "S", "W", "S"], "cell": [[13.004133, 0.0, 0.0], [6.502571, 11.261619, 0.0], [0.0, 0.0, 23.532816]], "positions": [[11.504013, 8.949939, 7.00005], [10.003692, 10.394176, 8.422514], [9.501535, 8.371917, 10.063682], [15.003561, 8.085527, 7.000131], [13.504038, 9.528966, 8.42289], [13.005876, 7.508701, 10.065066], [5.501557, 7.217495, 7.001013], [17.005148, 8.663067, 8.422964], [16.505892, 6.640873, 10.064664], [9.00229, 6.354819, 7.000876], [7.502438, 7.796048, 8.424382], [7.00119, 5.774832, 10.066944], [12.505497, 5.488026, 7.0], [11.004254, 6.930023, 8.423461], [10.505016, 4.912928, 10.06147], [3.000737, 4.619006, 7.000744], [14.505399, 6.064929, 8.42349], [14.00954, 4.042928, 10.056908], [6.50252, 3.754207, 7.00117], [5.001709, 5.197637, 8.424602], [4.505273, 3.173654, 10.063501], [10.002238, 2.889033, 7.000781], [8.502424, 4.331835, 8.424272], [8.002001, 2.313693, 10.063804], [13.505251, 2.020184, 7.000091], [12.00423, 3.465651, 8.422965], [11.502022, 1.446805, 10.053563], [4.002822, 1.154927, 7.000892], [2.501337, 2.598453, 8.423553], [2.001191, 0.573079, 10.054876], [7.503822, 0.288147, 7.000616], [6.002014, 1.732284, 8.423637], [12.004302, 10.970563, 10.06436], [17.505921, 10.684747, 7.000083], [9.502307, 0.866532, 8.423259], [15.501985, 10.108235, 10.062605], [8.00111, 9.816842, 7.00018], [-0.00027, -0.000469, 8.423538], [5.996879, 9.238338, 10.059463], [10.057151, 3.922394, 16.529959], [10.056637, 5.796292, 14.992409], [10.056601, 3.915986, 13.45913], [11.684694, 1.104674, 16.532816], [11.680747, 2.98077, 14.997583], [11.686273, 1.103286, 13.467822], [6.815357, 3.926817, 16.52537], [10.070224, 0.171926, 14.995466], [6.815812, 3.9257, 13.455074], [8.441802, 1.110502, 16.526886], [8.44281, 2.987791, 14.993187], [8.442942, 1.106678, 13.46054], [3.556511, 3.923631, 16.529646], [3.554735, 5.798782, 14.992226], [3.553348, 3.924479, 13.457303], [5.183482, 1.105603, 16.529412], [5.17931, 2.982892, 14.992559], [5.181034, 1.109504, 13.455106], [13.317228, 3.927352, 16.528835], [3.569146, 0.174954, 14.994475], [13.314016, 3.925367, 13.467071], [1.941123, 1.111424, 16.529595], [1.941418, 2.991435, 14.996611], [1.938867, 1.114887, 13.469486], [13.309561, 9.553088, 16.528136], [6.80543, 0.165924, 14.99171], [13.310801, 9.551977, 13.453168], [14.936251, 6.736456, 16.529091], [14.933531, 8.612403, 14.992004], [14.933612, 6.736588, 13.454455], [10.067762, 9.557348, 16.526546], [13.320318, 5.805495, 14.99326], [10.069712, 9.56103, 13.459705], [11.693458, 6.742096, 16.526188], [11.696149, 8.620346, 14.991647], [11.690574, 6.739778, 13.458478], [6.808149, 9.552593, 16.530899], [0.305082, 0.166249, 14.998221], [6.813626, 9.553761, 13.462081], [8.434539, 6.735625, 16.528715], [8.433554, 8.612338, 14.993756], [8.434584, 6.736097, 13.453025], [16.569027, 9.55663, 16.526871], [6.820084, 5.804269, 14.99109], [16.574905, 9.555233, 13.46077], [5.19204, 6.741546, 16.525643], [5.195498, 8.619864, 14.993911], [5.193648, 6.742459, 13.456471]]}}, "notes_on_the_results": {"warnings": ["One barrier is too near zero for this method to settle the type of alignment."]}, "run_times": ["r²SCAN+rVV10 relaxation of a free sheet in VASP, on 9×9 k-points (3 atoms): 1,118 s on 16 vCPUs (AMD EPYC).", "r²SCAN and HSE06 bands of a free sheet in VASP, on 12×12 k-points (3 atoms): 145 s on 16 vCPUs (Intel Xeon).", "r²SCAN bands of a free sheet with spin–orbit coupling in VASP, on 24×24 k-points (3 atoms): 318 s on 16 vCPUs (Intel Xeon).", "r²SCAN+rVV10 relaxation of a free sheet in VASP, on 5×5 k-points (12 atoms): 887 s on 16 vCPUs (AMD EPYC).", "r²SCAN and HSE06 bands of a free sheet in VASP, on 6×6 k-points (12 atoms): 373 s on 60 vCPUs (Intel Xeon).", "r²SCAN bands of a free sheet with spin–orbit coupling in VASP, on 6×6 k-points (12 atoms): 262 s on 60 vCPUs (Intel Xeon).", "r²SCAN+rVV10 search for the stack's spacing in VASP, on 2×2 k-points (87 atoms): 1,551 s on 60 vCPUs (Intel Xeon).", "r²SCAN+rVV10 relaxation of the stack in VASP, on 2×2 k-points (87 atoms): 1,633 s on 60 vCPUs (AMD EPYC).", "r²SCAN+rVV10 energy and dipole of the stack in VASP, on 2×2 k-points (87 atoms): 1,058 s on 60 vCPUs (AMD EPYC).", "r²SCAN+rVV10 energy and dipole of the stack's lower sheet in VASP, on 2×2 k-points (39 atoms): 563 s on 60 vCPUs (Intel Xeon).", "r²SCAN+rVV10 energy and dipole of the stack's upper sheet in VASP, on 2×2 k-points (48 atoms): 559 s on 60 vCPUs (AMD EPYC)."]}